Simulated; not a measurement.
{"formula": "Zn2SiSe4", "space_group": "I-42m", "property": "orbital make-up of the electronic states", "method": {"name": "r²SCAN, with Löwdin's projections of the states", "program": "our DFT code", "known_error": "In our tests on 61 crystals, our DFT code and VASP agreed within 0.05 eV on a centre and 1 point on a share nine times in ten, but another choice of orbitals often changes a share by 10 to 60% of itself, and typically moves a centre by 0.1 eV, or by 0.3 for an early metal's d and 0.7 for a metal's p."}, "notes": ["Our DFT code projects the states on free atoms' orbitals, made orthogonal by Löwdin's method, and our own script averages over energy, so counts and shares are approximate.", "A shell's centre is the mean energy of the middle 80% of its filled states, over all its element's atoms, and its marks are the means around their 10% and 90% points. Its count includes its share of the bonds, so a formally empty shell has one too.", "In our tests against measurement (in arXiv:1505.05245 and arXiv:2007.11150), r²SCAN put the d states of Zn and Cd 1.6 to 3.2 eV too high.", "Energies are from the valence-band top, and states are counted down to −17 eV. A shell may have gaps between its marks, so its centre is a mean and needn't be a level. Weight in a distant band can pull a mark far out, and the centre too.", "The shares of the highest filled and the lowest empty state are means over any states that are degenerate with them. Those within 0.3 eV can differ, since a flatter band nearby can outweigh that state.", "These states are calculated without spin–orbit coupling, which would split Se 4p.", "The remaining notes are on the crystal's structure and ground state.", "The gap in r²SCAN is typically 20 to 30% too narrow, by our tests."], "caution": "Some of these results are doubtful; see the notes after them.", "values": {"filled_shells": {"Zn 3d": {"electrons_per_atom": 10.0, "centre_eV": -6.32, "lower_mark_eV": -6.5, "upper_mark_eV": -5.9}, "Si 3p": {"electrons_per_atom": 2.3, "centre_eV": null, "lower_mark_eV": null, "upper_mark_eV": -2.3}, "Se 4p": {"electrons_per_atom": 4.8, "centre_eV": -2.31, "lower_mark_eV": -5.6, "upper_mark_eV": -0.5}}, "shares_within_0.3_eV_of_the_valence_band_top_percent": {"Se 4p": 94, "Zn 3d": 2, "the rest": 4}, "shares_within_0.3_eV_of_the_conduction_band_bottom_percent": {"Se 4p": 19, "Si 3p": 2, "the rest": 79}, "shares_of_the_highest_filled_state_percent": {"Se 4p": 95, "Zn 3d": 3, "the rest": 2}, "shares_of_the_lowest_empty_state_percent": {"Se 4p": 15, "the rest": 85}}, "structure": {"cell": {"a": 5.719, "c": 10.269}, "sites": [["Zn", "4d", 0, 0.5, 0.25], ["Si", "2a", 0, 0, 0], ["Se", "8i", 0.2429, 0.2429, 0.1135]], "relaxed_in": "r²SCAN", "starting_structure": "a calculated one, made by putting other elements into a structure from the Materials Project or the Crystallography Open Database and relaxing it with the learned potential PET-OMat"}, "ground_state": {"method": "r²SCAN", "program": "our DFT code", "energy_above_hull_meV_per_atom": 12, "magnetic_order": "none"}, "notes_on_the_results": {"notes": ["Part of Si 3p lies far down, among the s bands, which pull its lower mark down to −12.8 eV, and can pull its centre too, which comes out at −5.91 eV, so neither is given as a value.", "The rest of the states lies in shells that aren't named, such as most elements' outer s, or in no orbital, as between the atoms. At the conduction-band bottom it is so large that the named shells are a poor description. Most metals' empty p shells aren't projected on, so their neighbours' counts and shares take in part of that weight."]}, "run_times": {"this_property": ["Our DFT code, r²SCAN single point with density of states (7 atoms, 5×5×5 k-mesh, 11×11×11 k-mesh for the density of states): 11 s on 16 vCPUs (AMD EPYC)."]}}